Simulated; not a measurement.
{"formula": "InI", "space_group": "Cmcm", "property": "an insulator's quasiparticle gap, as photoemission measures it", "method": {"name": "G₀W₀, starting from the crystal as relaxed in r²SCAN+rVV10", "program": "dft", "settings": {"start": "HSE06"}, "as_run": ["G₀W₀ from HSE06, by the DFT code, on the structure that r²SCAN+rVV10 relaxed in the DFT code, with the screening's full dependence on frequency and without spin–orbit coupling or phonons."], "by_quantity": ["band gap, least direct gap: G₀W₀ from HSE06"], "in_general": "One step of many-body perturbation theory corrects a starting functional's band edges for screened exchange and correlation. Excitons, phonons and spin–orbit coupling, which usually lower absorption edges, are left out. Started from r²SCAN it averaged 0.1 eV above 24 simple solids' measured gaps, and started from HSE06 0.3, scattering by 0.2. From r²SCAN, shallow filled d levels left gaps too narrow, by 1.4 eV in CuCl and 0.5 in ZnO, probably partly because our basis is incomplete. The DFT code calculates the quasiparticle levels. Our own scripts extrapolate them in plane waves and k-points, interpolate the corrections onto the crystal's denser bands, and for heavy atoms may estimate spin–orbit coupling from its effect in r²SCAN."}, "notes": ["G₀W₀ from HSE06, by the DFT code, on the structure that r²SCAN+rVV10 relaxed in the DFT code, with the screening's full dependence on frequency and without spin–orbit coupling or phonons."], "caution": "Some of these results are doubtful; see the notes after them.", "structure": {"cell": {"a": 4.831, "b": 12.653, "c": 4.711}, "sites": [["In", "4c", 0, 0.0995, 0.25], ["I", "4c", 0, 0.353, 0.25]], "relaxed_in": "r²SCAN+rVV10", "starting_structure": "a measured one from the Crystallography Open Database"}, "values": {"band_gap_by_G₀W₀_from_HSE06_in_eV": 1.95, "least_direct_gap_by_G₀W₀_from_HSE06_in_eV": 2.11, "excess_of_the_least_direct_gap_over_the_band_gap_by_G₀W₀_from_HSE06_in_eV": 0.16}, "notes_on_the_results": {"notes": ["Band gap by G₀W₀: 1.95 eV, indirect, from a point near k = (0.42, 1, 0) to a point near k = (0, 1, 0.32). The least direct gap is 2.11 eV, at a point near k = (0, 1, 0.31). Here k is in the reciprocal axes of the conventional cell.", "In HSE06, G₀W₀'s two edge states lie 1.42 eV apart. With bare exact exchange in place of HSE06's exchange and correlation they would lie 5.1 eV apart, so screening takes back 3.2 eV. The quasiparticles' weights Z are 0.79 at the top and 0.80 at the bottom.", "Convergence: 162 k-points, with the screening and the empty bands cut off at 100 eV, give an unconverged 1.81 eV. Extrapolating the mesh, from 75 and 162 points, changes that by 0.00 eV. Extrapolating the basis, by runs with harder PAW files and cutoffs of up to 260 eV on a coarser mesh, from r²SCAN, and by a remainder that is fitted to higher cutoffs in small cells, changes it by +0.14 eV. An edge lies between the mesh's points, where the correction is interpolated. The numerical error is about ±0.07 eV, mostly from the basis.", "Spin–orbit coupling narrows r²SCAN's gap by 0.04 eV."], "on_the_method": {"caveats": ["An edge lies between the mesh's points, where the correction is interpolated. The numerical error is about ±0.07 eV, mostly from the basis."], "uncertainty_of_the_calculation": {"band gap": "0.07 eV"}}}, "run_times": {"this_calculation": ["G₀W₀@HSE06 quasiparticle energies with their ground state (4 atoms, 75 k-points, 357 bands, 100 eV screening cutoff): 7.3 min on 16 vCPUs (Intel Xeon).", "G₀W₀@HSE06 quasiparticle energies with their ground state (4 atoms, 162 k-points, 357 bands, 100 eV screening cutoff): 21 min on 60 vCPUs (AMD EPYC).", "G₀W₀@r²SCAN quasiparticle energies with their ground state, 4 runs (4 atoms, 2×2×2 k-mesh): from 16 s (357 bands, 100 eV screening cutoff) to 6.4 min (1,409 bands, 260 eV screening cutoff) on 4 vCPUs, summing to 10 min.", "r²SCAN+rVV10 single point with band energies (4 atoms, 75 k-points, bands at 52 k-points): 6 s on 4 vCPUs (Intel Xeon 6975P-C).", "r²SCAN single point, 2 runs (4 atoms): 2 s (75 k-points) and 6 s (256 k-points) on 4 vCPUs.", "r²SCAN single point with band energies, 4 runs (4 atoms, 75 k-points): from 2 s (bands at 4 k-points) to 11 s (bands at 21 k-points) on 4 vCPUs, summing to 27 s.", "r²SCAN+SOC single point with band energies (4 atoms, 75 k-points, with a search for the band edges over many further k-points): 2.1 min on 4 vCPUs (Intel Xeon 6975P-C).", "Together these used 24 vCPU-hours."]}}